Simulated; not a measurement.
{"formula": "BaCr2S4", "space_group": "Pmmn", "property": "dielectric response", "method": {"name": "r²SCAN finite displacements for the vibrations and the Born charges, by forces and Berry phases, and HSE06 perturbation theory for the electronic permittivity, at 0 K, in its magnetic order", "program": "dft", "known_error": "In our tests of this method on magnetic insulators in which HSE06 gave a value, most of them with a U, the electronic permittivity was typically 5% from the measured one (12 crystals, whose mean errors reached 10%), and the static one typically 7% (15, many measured at room temperature, whose mean errors reached 21%)."}, "notes": ["The indices and the reflectance, at normal incidence, hold well below the gap and above the vibrations, and the polarisability is by Clausius and Mossotti's relation. A single permittivity is a mean over directions, and the single index and the reflectance follow from the mean electronic permittivity. The principal indices are listed lowest first, and the birefringence is their spread.", "Tensors have x along a and y in the plane of a and b, and a Born tensor is that of the atom at its site's listed position, with a row for each direction of the field. An element's sites are numbered in the structure's order.", "The listed frequencies are harmonic, at Γ and transverse, with each degenerate set given once. Stability away from Γ wasn't calculated.", "The remaining notes are on the crystal's structure and ground state.", "r²SCAN can choose the wrong magnetic order, or give one to a crystal that really has none."], "caution": "Some of these results are doubtful; see the notes after them.", "values": {"static_permittivity": 10.9, "electronic_permittivity": 6.24, "ionic_permittivity": 4.7, "refractive_index": 2.5, "principal_refractive_indices": [2.256, 2.605, 2.619], "birefringence": 0.363, "reflectance_below_the_gap": 0.184, "electronic_polarisability_Å3_per_formula_unit": 24.2, "static_permittivity_tensor": [[11.5, 0, 0], [0, 10.5, 0], [0, 0, 10.9]], "electronic_permittivity_tensor": [[6.78, 0, 0], [0, 5.09, 0], [0, 0, 6.86]], "born_charges_e": [{"site": "Ba1", "mean": 2.98, "tensor": [[1.95, 0, 0], [0, 4.88, 0], [0, 0, 2.12]]}, {"site": "Ba2", "mean": 2.91, "tensor": [[1.91, 0, 0], [0, 4.87, 0], [0, 0, 1.96]]}, {"site": "Cr1", "mean": 2.29, "tensor": [[3.09, -0.04, -0.02], [-0.04, 0.76, 0.11], [0.16, -0.01, 3.02]]}, {"site": "Cr2", "mean": 2.38, "tensor": [[3.07, 0, 0], [0, 0.86, -0.11], [0, 0, 3.2]]}, {"site": "S1", "mean": -1.91, "tensor": [[-1.99, 0, 0], [0, -1.49, -0.38], [0, -0.3, -2.25]]}, {"site": "S2", "mean": -1.87, "tensor": [[-1.95, 0, 0], [0, -1.48, -0.28], [0, -0.23, -2.18]]}, {"site": "S3", "mean": -1.92, "tensor": [[-2.08, 0.04, 0.21], [0, -1.77, -0.04], [0.18, -0.04, -1.91]]}], "infrared_active_frequencies_cm-1": [52, 68, 79, 82, 88, 92, 111, 137, 151, 164, 165, 168, 190, 226, 227, 236, 238, 254, 266, 268, 271, 278, 280, 281, 293, 295, 300, 307, 311, 313, 316, 318, 328, 332, 351, 369], "permittivity_that_each_adds": [0.01, 0.56, 0.0, 0.0, 0.3, 0.12, 0.0, 1.29, 0.0, 0.0, 0.13, 0.0, 0.0, 0.0, 0.01, 0.01, 0.0, 0.01, 0.12, 0.01, 0.09, 0.0, 0.24, 0.0, 0.0, 0.22, 0.51, 0.0, 0.37, 0.0, 0.05, 0.21, 0.01, 0.26, 0.15, 0.0], "other_optical_frequencies_cm-1": [36, 56, 62, 84, 87, 92, 131, 145, 159, 160, 163, 189, 190, 191, 216, 217, 230, 230, 233, 236, 245, 246, 247, 247, 253, 258, 261, 265, 267, 267, 281, 281, 284, 284, 284, 299, 304, 305, 307, 307, 311, 321, 326, 337, 339], "highest_polar_longitudinal_frequency_cm-1": 374}, "structure": {"origin_choice": 2, "cell": {"a": 7.128, "b": 14.455, "c": 6.19}, "sites": [["Ba", "2a", 0.25, 0.25, 0.1391], ["Ba", "2b", 0.25, 0.75, 0.4689], ["Cr", "4c", 0, 0, 0], ["Cr", "4e", 0.25, 0.0019, 0.4971], ["S", "4e", 0.25, 0.0891, 0.826], ["S", "4e", 0.25, 0.5875, 0.1615], ["S", "8g", 0.001, 0.5905, 0.6662]], "relaxed_in": "r²SCAN", "starting_structure": "a guess, made by putting other elements into another crystal's structure, and relaxing or resizing it with learned potentials"}, "ground_state": {"method": "r²SCAN", "program": "dft", "energy_above_hull_meV_per_atom": 0, "magnetic_order": "antiferromagnetic", "kind_of_order_is_decided_in_this_method": false}, "notes_on_the_results": {"notes": ["Those differ slightly, which adds to the error of any difference between the runs, and can by itself fail a check.", "Perturbation theory here doesn't take r²SCAN with spin, so the electronic permittivity is HSE06's, on the same structure. The field's k-mesh was a little too coarse. So HSE06's response is corrected by half of the change that PBEsol+U shows from that mesh to a converged one, since HSE06's electronic permittivity changed by about that share in our tests. Uncorrected, the mean electronic permittivity is 6.08.", "Of the 4.70 that the ions add to the mean permittivity, 1.29 comes from the vibration at 137 cm⁻¹ (kinetic energy 57% Ba, 26% S and 16% Cr), 0.56 from that at 68 cm⁻¹ (60% Ba, 22% S and 18% Cr) and 0.51 from that at 300 cm⁻¹ (60% S and 39% Cr). The polar vibrations' mean frequency, weighted by what each adds and taken over inverse squares, is 131 cm⁻¹.", "The lowest optical vibration's kinetic energy is 54% S and 46% Cr, and the highest one's 55% S and 44% Cr.", "The structure's symmetry forbids piezoelectricity.", "For comparison, the crystal was relaxed again and calculated wholly in PBEsol, with a U of 2.8 eV on Cr. Its volume there is 2.3% smaller. Its gap on the k-mesh is then 1.49 eV. That gives a mean electronic permittivity of 7.69 and a static one of 11.9, with the lowest vibration at 38 cm⁻¹. That relaxation, and any run in PBEsol with phonons or Berry phases, count in this record's times, but not in its values.", "The remaining notes are on the crystal's structure and ground state.", "The magnetic order is undecided, since the lowest states are too close to rank with confidence.", "The gap depends on the order: in r²SCAN and on the same k-points, another state, with a net moment of 6.0 μB per formula unit, has a gap that is 0.25 eV narrower.", "Without a U, the gap in r²SCAN of a compound with moments on an open d shell can be several times too narrow."]}, "run_times": {"this_property": ["r²SCAN finite-difference Γ-point phonons with their ground state (28 atoms, 24 k-points, spin-polarised): 22 min on 16 vCPUs (Intel Xeon).", "r²SCAN single point with Berry-phase polarisation, 28 runs (28 atoms, 40 k-points, spin-polarised): 18 s to 1.9 min each on 16 vCPUs, summing to 22 min.", "HSE06 single point (28 atoms, 8 k-points, spin-polarised): 1.8 min on 16 vCPUs (Intel Xeon).", "HSE06 DFPT permittivity and Born charges with their ground state (28 atoms, 8 k-points, spin-polarised): 56 min on 32 vCPUs (Intel Xeon).", "PBEsol+U single point (28 atoms, 18 k-points, spin-polarised): 26 s on 4 vCPUs (AMD EPYC).", "PBEsol+U single point, 2 runs (28 atoms, 64 k-points, spin-polarised): 24 to 33 s each on 16 vCPUs.", "PBEsol+U single point with band energies, 7 runs (28 atoms, 64 k-points, spin-polarised): from 27 s (bands at 15 k-points) to 2.0 min (bands at 42 k-points) on 16 vCPUs, summing to 6.8 min.", "PBEsol+U DFPT permittivity and Born charges with their ground state (28 atoms, 8 k-points, spin-polarised): 4.3 min on 16 vCPUs (Intel Xeon).", "PBEsol+U DFPT permittivity and Born charges with their ground state (28 atoms, 48 k-points, further k-points of its own for the field's response, spin-polarised): 4.2 min on 16 vCPUs (Intel Xeon).", "PBEsol+U relaxation (28 atoms, 18 k-points, spin-polarised, 5 steps): 20 s on 16 vCPUs (AMD EPYC).", "PBEsol+U DFPT Γ-point phonons, permittivity and Born charges with their ground state (28 atoms, 48 k-points, further k-points of its own for the field's response, spin-polarised): 8.9 min on 16 vCPUs (AMD EPYC).", "Together these used 49 vCPU-hours."]}}